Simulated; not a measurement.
{"formula": "Na3AgO2", "space_group": "Ibam", "property": "point defect", "of": {"defect": "Ho on Na's site", "site": ["Na", "4a", 0, 0, 0.25]}, "method": {"name": "DD-RSH-CAM supercell at one k-point, with the atoms held where r²SCAN left them after a search in PBEsol, and corrected for its size, with the 4f electrons of Ho held in the core, as many as Ho³⁺ has", "program": "VASP 6.6.1, with our DFT code for the band gap and the permittivities, and pydefect 0.10.1 for the correction", "known_error": "This sort of defect wasn't checked systematically, but donors' levels deeper than 0.1 eV were 0.4 eV from measured ones on average, and anion vacancies' 0.2 eV; any level at which the 4f shell of Ho gains or loses an electron is missing, and so is any charge that needs one."}, "notes": ["Charges from +2 to 0 were calculated, in a supercell of 60 atoms whose images lie 10.2 Å apart. There, at one mean-value k-point, away from Γ, VASP relaxed eleven defect structures with PBEsol, and then, with r²SCAN, the best at each charge that the defect held. A relaxation stops, often at its first step in the second functional, once it is predicted to gain under 4 meV more in the first or 8 meV in the second, and that gain is counted. One that runs out of steps may have up to 50 meV left. The size correction (after Kumagai and Oba) uses a static permittivity of 6.8 to 7.1 by axis. Of two sites it is on the one that is lowest at a charge of +2, by 0.14 eV in PBEsol. Its other charges were started only there, and on another site its levels may differ.", "The remaining notes are on the crystal's structure and ground state.", "r²SCAN puts Cu's and Ag's filled d levels too high, so such a compound's gap is typically 0.8 to 1.5 eV too narrow, and can close."], "caution": "Some of these results are doubtful; see the notes after them.", "structure": {"cell": {"a": 5.432, "b": 10.843, "c": 5.882}, "sites": [["Na", "4a", 0, 0, 0.25], ["Na", "8g", 0, 0.2604, 0.25], ["Ag", "4d", 0.5, 0, 0], ["O", "8j", 0.2258, 0.1353, 0]], "relaxed_in": "r²SCAN", "starting_structure": "a measured one from the Crystallography Open Database"}, "values": {"stable_charges": null, "transition_levels": null}, "ground_state": {"method": "r²SCAN", "program": "our DFT code", "energy_above_hull_meV_per_atom": 0, "magnetic_order": "none"}, "notes_on_the_results": {"notes": ["VASP then ran DD-RSH-CAM on three of the defect's structures and on the perfect cell, with the atoms held. Those are the states that were stable in r²SCAN or might become so, and the hybrid hasn't tested any other charge. The valence-band top is the perfect cell's highest level, moved by r²SCAN's step from its k-point to the true top, and the gap of 3.6 eV is DD-RSH-CAM's by our DFT code. DD-RSH-CAM's share of exact exchange falls from 100% at short range to 27% at long range, which is the inverse of the crystal's electronic permittivity, and is half way between at 0.4 Å.", "Its levels in DD-RSH-CAM aren't settled, since at a charge of +1 and 0 a carrier has a wide orbital, which in so small a cell gains up to 0.5 eV too much by exchange with itself.", "Counting from the valence-band top, the study from r²SCAN's energies, in HSE06's gap of 2.3 eV, has (+2/+1) at 1.65 eV; (+1/0) at 2.09 eV. That puts (+2/+1) 0.63 eV and (+1/0) 0.19 eV below HSE06's conduction-band bottom.", "These further numbers aren't settled. By DD-RSH-CAM's own states, at +2, +1 and 0, (+2/+1) lies 1.05 eV below the conduction-band bottom, and (+1/0) lies 0.58 eV below the conduction-band bottom. The energy of so spread an electron depends on the cell. At its one k-point, the perfect crystal's lowest empty level lies 0.49 eV above the conduction-band bottom, and the electron gains up to 0.50 eV by exchange with itself.", "The remaining notes are on the crystal's structure and ground state.", "Learned potentials relaxed some other structures of this formula and put them higher, and DFT didn't calculate them, so one may still be lower."]}, "run_times": {"this_property": ["Our DFT code, r²SCAN DFPT permittivity and Born charges with their ground state (12 atoms, 96 k-points, further k-points of its own for the field's response): 19 s on 16 vCPUs (AMD EPYC).", "Our DFT code, RPA@r²SCAN dielectric matrix at one q-point with its ground state (12 atoms, 4 k-points, 723 empty bands, 150 eV screening cutoff): 21 s on 16 vCPUs (Intel Xeon).", "Our DFT code, DD-RSH-CAM single point (12 atoms, 75 k-points): 47 s on 16 vCPUs (AMD EPYC).", "Our DFT code, DD-RSH-CAM's screened stand-in single point with band energies (12 atoms, 75 k-points, bands at 1 k-point): 51 s on 16 vCPUs (AMD EPYC).", "Our DFT code, r²SCAN single point (12 atoms, 72 k-points): 8 s on 4 vCPUs (AMD EPYC).", "Our DFT code, HSE06 single point with band energies (12 atoms, 75 k-points, bands at 1 k-point): 37 s on 16 vCPUs (AMD EPYC).", "Our DFT code, r²SCAN single point with band energies (12 atoms, 135 k-points, bands at 4 k-points): 12 s on 4 vCPUs (AMD EPYC).", "Our DFT code, r²SCAN DFPT Γ-point phonons, permittivity and Born charges with their ground state (12 atoms, 96 k-points, further k-points of its own for the field's response): 38 s on 16 vCPUs (AMD EPYC).", "pydefect, finite-size charge corrections, 10 runs: 2 s each on 4 vCPUs, summing to 20 s.", "Its runs, timed or not, include those on the perfect crystal, and the semilocal search for the defect's structures."]}}